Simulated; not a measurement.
{"material": "amorphous Si₄₅N₃₉C₁₆ at 2.666 g/cm³", "family": "covalent amorphous films", "design": {"base": "Si", "second": "C", "second_percent": 16, "third": "N", "third_percent": 39, "fourth": null, "fourth_percent": 0, "packing": 92}, "nominal_atomic_percent": {"C": 16.0, "N": 39.0, "Si": 45.0}, "method": "One cell of this glass, which learned potentials quenched from the melt and DFT then relaxed. One cell's values scatter about the glass's. Springs hindered gas molecules from forming while it was hot, and where there is Si they also hinder any O from bonding to C or H. The density is an input. So fast a quench leaves far more dangling bonds than a real film has, and the composition may really crystallise or unmix. VASP then calculated the cells in r²SCAN+rVV10 at one k-point, without spin. A cell counts as relaxed if no force is over 0.15 eV/Å. A learned potential proposes how the ions follow a strain or a field, and directions in which it slides are pinned. That can leave one cell's modulus a fifth too high. The moduli are Voigt's averages, an upper bound. Neighbours are counted within 0.4 Å of the sum of their covalent radii but not across four-membered rings, and their means are over the atoms other than hydrogen. The mean bond length averages each kind of bond's median, and leaves out bonds to hydrogen. The formation energy is from the elements' crystals and molecules, whose runs had their own cutoff and k-meshes, with no correction. The electrons' responses are plain r²SCAN's. The spectrum is of independent electrons on a finer mesh, with the empty bands raised by HSE06's shift. The index is at 633 nm, from ε∞ in a finite field, with that spectrum's dispersion. A defect's absorption can pull a cell's index below √ε∞.", "check_against_measurements": {"summary": "Against measurements on deposited films, at their measured densities, this method's mean error, and its root-mean-square error in a change, were: Young's modulus 15% high and 31% (9 cases, and 4 with no value); index 31% high and 76% (10 cases, and 7 with no value); dielectric constant κ 4% low and 23% (13 cases, and 1 with no value). Over amorphous materials of all sorts, they were 1% high and 2% for 50 bond lengths, and 1% high and 13% for 53 coordination numbers. The index did no better than predicting no change. No formation energy or thermal conductivity was compared.", "properties": {"Young's modulus": {"bar": "missed, with an error in a change of 31%, against a bar of 22% and 143% for predicting no change", "least_change_taken_as_resolved": "37%"}, "dielectric constant κ": {"bar": "missed, with an error in a change of 23%, against a bar of 15% and 40% for predicting no change", "least_change_taken_as_resolved": "27%"}, "mean bond length": {"bar": "missed, with an error in a change of 2.7% among films, against a bar of 2% and 22% for predicting no change", "least_change_taken_as_resolved": "4%"}, "mean coordination number": {"bar": "missed, with an error in a change of 13% (15% among films), against a bar of 10% and 69% for predicting no change", "least_change_taken_as_resolved": "17%"}}, "failed": {"refractive index": "an error in a change of 76%, against a bar of 3.5% and 18% for predicting no change"}}, "atoms_in_the_cell": {"C": 16, "N": 38, "Si": 44}, "density_g_per_cm3": 2.666, "youngs_modulus_gpa": 252.271, "mean_coordination": 3.592, "mean_bond_length_angstrom": 1.852, "formation_energy_ev_per_atom": -0.619, "pressure_gpa": -16.912, "static_dielectric_constant": 9.619, "refractive_index": 2.301, "bulk_modulus_gpa": 116.649, "shear_modulus_gpa": 110.688, "electronic_dielectric_constant": 4.965, "hse06_gap_between_levels_at_gamma_ev": 2.137, "failures": [], "structure_from_the_learned_potential": {"cubic_cell_side_angstrom": 10.688, "positions_angstrom": {"C": [[3.958, 9.983, 10.085], [2.384, 6.612, 7.529], [8.361, 1.265, 5.899], [9.228, 10.511, 1.03], [7.082, 7.489, 5.267], [5.83, 10.326, 5.057], [2.778, 3.591, 6.482], [0.036, 2.646, 0.786], [1.48, 5.769, 4.532], [0.667, 8.155, 1.595], [5.217, 2.191, 5.764], [6.788, 8.807, 2.317], [2.14, 8.062, 2.337], [7.003, 1.244, 2.982], [10.64, 5.36, 1.076], [5.194, 8.238, 7.534]], "N": [[7.816, 2.259, 0.08], [4.067, 4.331, 3.847], [2.512, 0.746, 5.41], [4.016, 9.537, 0.667], [8.148, 9.192, 6.806], [7.148, 2.755, 8.004], [2.573, 4.918, 1.693], [10.452, 6.959, 9.091], [9.264, 4.316, 4.634], [8.87, 9.659, 4.061], [9.462, 1.239, 8.715], [9.946, 1.55, 3.527], [6.442, 8.845, 10.371], [8.737, 7.435, 0.457], [8.65, 4.677, 9.962], [5.388, 5.388, 6.293], [1.448, 0.262, 1.948], [4.72, 6.636, 1.454], [5.507, 3.775, 1.177], [8.199, 3.945, 2.055], [2.438, 6.914, 10.367], [4.408, 2.712, 8.894], [4.752, 5.543, 9.134], [9.915, 6.828, 6.251], [4.262, 7.151, 4.341], [9.095, 6.63, 3.325], [6.447, 5.357, 3.544], [6.305, 0.373, 8.232], [0.246, 2.38, 6.177], [1.621, 2.855, 3.632], [7.627, 6.602, 8.161], [1.699, 1.4, 8.517], [2.382, 8.611, 5.475], [2.193, 4.257, 9.54], [1.034, 9.584, 10.089], [4.134, 10.68, 3.13], [2.563, 9.653, 7.684], [0.078, 10.414, 6.531]], "Si": [[0.163, 1.229, 7.574], [6.721, 1.318, 4.978], [1.744, 10.041, 6.17], [0.355, 9.899, 1.028], [6.4, 8.981, 6.172], [2.986, 6.639, 1.322], [5.568, 1.978, 7.781], [8.793, 6.401, 9.596], [9.429, 4.108, 0.824], [7.425, 3.513, 9.53], [5.276, 4.015, 9.967], [2.91, 9.93, 2.123], [2.71, 2.926, 8.433], [8.13, 4.98, 3.398], [4.497, 3.956, 5.602], [4.182, 0.598, 4.885], [0.657, 1.857, 2.484], [5.664, 6.378, 4.822], [9.386, 1.439, 10.568], [5.576, 9.573, 9.006], [2.271, 10.435, 9.168], [9.607, 2.509, 5.037], [10.237, 5.842, 4.764], [8.309, 7.414, 6.712], [7.937, 8.151, 3.748], [5.114, 4.969, 2.448], [2.375, 4.443, 3.376], [5.443, 8.222, 1.086], [7.889, 8.962, 0.706], [1.805, 2.363, 5.379], [3.26, 8.2, 7.014], [1.895, 5.218, 6.334], [8.777, 0.389, 2.903], [7.004, 2.752, 1.603], [0.928, 7.793, 10.296], [7.938, 1.242, 7.79], [9.146, 10.204, 5.78], [5.758, 6.328, 7.829], [0.392, 6.433, 7.552], [2.623, 7.452, 4.196], [10.007, 6.887, 1.666], [1.295, 4.308, 0.48], [2.986, 5.82, 9.128], [5.899, 10.332, 3.156]]}}, "structure_relaxed_by_dft": {"cubic_cell_side_angstrom": 10.688, "positions_angstrom": {"C": [[3.959, 10.013, 10.104], [2.385, 6.621, 7.534], [8.367, 1.259, 5.899], [9.213, 10.515, 1.029], [7.08, 7.484, 5.262], [5.821, 10.324, 5.053], [2.785, 3.591, 6.475], [0.028, 2.637, 0.775], [1.477, 5.777, 4.526], [0.661, 8.149, 1.591], [5.218, 2.184, 5.771], [6.82, 8.794, 2.321], [2.141, 8.072, 2.33], [7.004, 1.234, 2.978], [10.65, 5.338, 1.116], [5.202, 8.238, 7.532]], "N": [[7.807, 2.264, 0.074], [4.059, 4.317, 3.853], [2.512, 0.746, 5.414], [4.0, 9.59, 0.654], [8.143, 9.204, 6.802], [7.152, 2.75, 8.011], [2.591, 4.929, 1.699], [10.454, 6.955, 9.084], [9.259, 4.315, 4.637], [8.874, 9.654, 4.06], [9.461, 1.224, 8.716], [9.932, 1.561, 3.524], [6.453, 8.867, 10.385], [8.751, 7.438, 0.454], [8.652, 4.681, 9.966], [5.392, 5.384, 6.294], [1.424, 0.27, 1.964], [4.732, 6.635, 1.438], [5.512, 3.773, 1.153], [8.195, 3.946, 2.054], [2.439, 6.925, 10.363], [4.408, 2.713, 8.877], [4.749, 5.543, 9.135], [9.907, 6.836, 6.244], [4.26, 7.137, 4.321], [9.095, 6.622, 3.331], [6.44, 5.344, 3.539], [6.311, 0.376, 8.222], [0.241, 2.376, 6.173], [1.61, 2.866, 3.639], [7.629, 6.615, 8.172], [1.698, 1.415, 8.501], [2.39, 8.604, 5.486], [2.208, 4.257, 9.552], [1.034, 9.588, 10.082], [4.135, 10.664, 3.136], [2.573, 9.662, 7.684], [0.079, 10.411, 6.532]], "Si": [[0.154, 1.233, 7.563], [6.725, 1.309, 4.99], [1.747, 10.035, 6.169], [0.342, 9.902, 1.027], [6.403, 8.981, 6.168], [2.99, 6.655, 1.319], [5.573, 1.984, 7.769], [8.797, 6.409, 9.597], [9.432, 4.098, 0.827], [7.424, 3.525, 9.527], [5.261, 4.011, 9.971], [2.881, 9.94, 2.152], [2.708, 2.942, 8.416], [8.128, 4.975, 3.402], [4.494, 3.947, 5.613], [4.178, 0.594, 4.89], [0.644, 1.874, 2.486], [5.663, 6.37, 4.819], [9.378, 1.431, 10.564], [5.608, 9.56, 8.979], [2.233, 10.469, 9.14], [9.597, 2.512, 5.038], [10.236, 5.841, 4.775], [8.314, 7.418, 6.71], [7.956, 8.136, 3.758], [5.094, 4.954, 2.45], [2.367, 4.454, 3.39], [5.51, 8.181, 1.098], [7.922, 8.98, 0.715], [1.803, 2.367, 5.376], [3.273, 8.192, 7.027], [1.868, 5.207, 6.347], [8.775, 0.388, 2.907], [7.005, 2.743, 1.604], [0.921, 7.793, 10.275], [7.945, 1.231, 7.786], [9.152, 10.201, 5.771], [5.762, 6.324, 7.824], [0.405, 6.435, 7.541], [2.615, 7.443, 4.199], [10.01, 6.874, 1.67], [1.3, 4.306, 0.489], [2.982, 5.832, 9.123], [5.906, 10.311, 3.159]]}}, "run_times": ["melt and quenches on learned NEPs in LAMMPS, and an anneal on PET-MAD-S 1.6, 6 runs (98 to 102 atoms): 2,297 to 3,117 s each on 4 vCPUs (Intel Xeon).", "r²SCAN+rVV10 relaxation in VASP, 6 runs (98 to 102 atoms): 294 to 4,526 s each on 16 vCPUs (AMD EPYC, Intel Xeon).", "r²SCAN response to a field in VASP, 3 runs (98 to 102 atoms): 658 to 1,142 s each on 16 vCPUs (AMD EPYC, Intel Xeon).", "r²SCAN+rVV10 force constants in VASP, 3 runs (98 to 102 atoms): 510 to 1,043 s each on 16 vCPUs (AMD EPYC).", "r²SCAN+rVV10 elastic constants in VASP, 6 runs (98 to 102 atoms): 610 to 1,065 s each on 16 vCPUs (AMD EPYC, Intel Xeon).", "HSE06 levels in VASP, 4 runs (98 to 102 atoms): 62 to 161 s each on 16 vCPUs (AMD EPYC, Intel Xeon).", "r²SCAN optical spectrum in VASP, 4 runs (98 to 102 atoms): 379 to 655 s each on 16 vCPUs (AMD EPYC, Intel Xeon).", "r²SCAN response to a field in VASP, with no result: 53 s on 16 vCPUs (Intel Xeon)."]}